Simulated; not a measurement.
{"formula": "Y1.25Sc3.75Ge3", "space_group": "P6_3/mcm", "property": "random alloy", "of": {"alloy": "(Y1-xScx)5Ge3", "x": 0.75}, "method": {"name": "r²SCAN on a special quasirandom cell of 64 atoms, at 0 K and without the entropy of mixing", "program": "The DFT code, and icet 4.0 for the arrangement", "known_error": "We have no test on such alloys, and in our tests on eight alloys of two metals, the mixing energy missed the measured or fitted one by 17 meV per atom on average, and by 48 in Cu–Au."}, "notes": ["Neither end member was found to have moments, and the cell was calculated without spin.", "Y is spread evenly over 2 kinds of site, though real atoms may prefer one.", "The formation energy is relative to hcp Sc (ferromagnetic in r²SCAN, unlike the real metal; the moments lower that metal by about 40 meV per Sc atom), hcp Y (ferromagnetic in r²SCAN, unlike the real metal; the moments lower that metal by about 40 meV per Y atom) and diamond Ge."], "structure": {"cell": {"a": 8.081, "c": 6.059}, "sites": [[{"Y": 0.25, "Sc": 0.75}, "4d", "1/3", "2/3", 0], [{"Y": 0.25, "Sc": 0.75}, "6g", 0.2417, 0, 0.25], ["Ge", "6g", 0.6068, 0, 0.25]], "relaxed_in": "r²SCAN", "starting_structure": "one between the relaxed Y5Ge3 and Sc5Ge3, both begun in the structure of Y5Ge3, which is a calculated one from the Materials Project"}, "values": {"mixing_energy_meV_per_atom": 27.4, "interaction_parameter_eV_per_shared_site": 0.234, "formation_energy_eV_per_atom": -0.894, "density_g_per_cm3": 4.82, "volume_Å3_per_atom": 21.42, "volume_above_vegards_law_percent": 0.5}, "ground_state": {"method": "r²SCAN", "program": "dft", "energy_above_hull_meV_per_atom": 27}, "notes_on_the_results": {"notes": ["The mixing energy takes the end members on the cell's own k-points, and would be 27.5 meV per atom with them on their usual meshes. In our tests on small cells of metals, the k-points left errors of up to 4 meV per atom in the mixing energy.", "The structure is the supercell's average, in Y5Ge3's symmetry, and the atoms lie up to 0.21 Å from its sites. A learned potential took the relaxation's first steps, and DFT finished it."]}, "run_times": {"this_property": ["r²SCAN single point, 11 runs: from 9 s (16 atoms, 150 k-points, light settings) to 6.8 min (32 atoms, 75 k-points, spin-polarised, light settings) on 4 vCPUs, summing to 13 min.", "r²SCAN relaxation (16 atoms, 150 k-points, 4 steps): 14 s on 4 vCPUs (AMD EPYC 9R45).", "r²SCAN single point with band energies (16 atoms, 150 k-points, bands at 68 k-points): 26 s on 4 vCPUs (Intel Xeon 6975P-C).", "The learned potential PET-MAD, first guess at the structure, which DFT may not use (16 atoms): 12 s on 4 vCPUs (AMD EPYC).", "r²SCAN single point, 9 runs (16 atoms): from 18 s (150 k-points, light settings) to 76 s (150 k-points, spin-polarised, light settings) on 4 vCPUs (AMD EPYC), summing to 6.8 min.", "r²SCAN single point, 7 runs: from 10 s (16 atoms, 441 k-points) to 3.3 min (64 atoms, 75 k-points) on 16 vCPUs (AMD EPYC), summing to 6.0 min.", "r²SCAN relaxation, 2 runs (5 steps): 10 s (16 atoms, 175 k-points) and 3.4 min (64 atoms, 40 k-points) on 16 vCPUs (AMD EPYC).", "r²SCAN single point with band energies (16 atoms, 175 k-points, bands at 92 k-points): 14 s on 16 vCPUs (AMD EPYC).", "The learned potential PET-MAD, relaxations of the shaken end members, with the choice of their supercell (64 atoms): 30 s on 4 vCPUs (AMD EPYC).", "icet and the learned potential PET-MAD, search for a special quasirandom structure, and its relaxation to start DFT from (64 atoms): 41 s on 4 vCPUs (AMD EPYC).", "Together these used 4.1 vCPU-hours.", "Its runs, timed or not, include those on its pure end members."]}}